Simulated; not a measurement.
{"formula": "AuAlTe2", "space_group": "Ibam", "property": "surface energy and band edges", "of": {"face": "(0 1 0)", "termination": "Te, with AuAl at 1.49 Å beneath it as cut"}, "method": {"name": "r²SCAN+rVV10 on a slab, with HSE06 for the band edges that are marked so", "program": "dft", "known_error": "In our tests on ten faces, ionisation energies were on average 0.4 eV off in HSE06 and 0.8 in r²SCAN, and up to 1.1 and 1.7 too low (MgO), and seven faces' affinities 0.3 and 0.4 eV off on average, and up to 0.9 and 1.2; the surface energy is untested."}, "notes": ["Layers, chains or molecules can stay where the learned potential left them, with forces under the limit, so the outer atoms' moves are unsure.", "The cut breaks no bond between nearest neighbours.", "The slab is bare and stoichiometric. A learned potential (PET-OMat) chose its cut and starting positions, from which r²SCAN+rVV10 relaxed it, with its middle held. A reconstruction may have been missed.", "The values leave out spin–orbit coupling.", "The remaining notes are on the crystal's structure and ground state.", "Without spin–orbit coupling, a narrow gap in r²SCAN+rVV10 of a compound of Sb, Te, Hg or Tl can be too wide as well as too narrow."], "caution": "The crystal's structure or ground state is in some doubt; see the notes after the results.", "values": {"surface_energy_J_per_m2": 0.18, "cleavage_energy_meV_per_A2": 22.5, "ionisation_energy_eV": 5.12, "electron_affinity_eV": 4.03, "ionisation_energy_hse06_eV": 5.35, "electron_affinity_hse06_eV": 3.94, "gap_at_face_eV": 1.08, "tensile_surface_stress_averaged_over_directions_N_per_m": 0.4, "outer_atoms_move_out_from_slab_middle_A": {"Te": 0.03}}, "structure": {"cell": {"a": 7.119, "b": 9.928, "c": 6.623}, "sites": [["Au", "4c", 0, 0, 0], ["Al", "4b", 0.5, 0, 0.25], ["Te", "8j", 0.2004, 0.3496, 0]], "relaxed_in": "r²SCAN+rVV10", "starting_structure": "a calculated one from the Open Quantum Materials Database", "slab": {"atoms": 40, "thickness_A": 24.8, "surface_cell": {"a": 6.62, "b": 7.12, "gamma": 90.0}}}, "ground_state": {"method": "r²SCAN+rVV10", "program": "dft", "energy_above_hull_meV_per_atom": 7, "magnetic_order": "none"}, "notes_on_the_results": {"notes": ["The remaining notes are on the crystal's structure and ground state.", "Learned potentials relaxed some other structures of this formula and put them higher, and DFT didn't calculate them, so one may still be lower."]}, "run_times": {"this_property": ["The learned potential PET-OMat, first guess at the structure, which DFT may not use (8 atoms): 8 s on 4 vCPUs (AMD EPYC).", "The learned potential PET-OMat, screening and relaxations of candidate slabs (at most 128 atoms, 14 faces): 5.8 min on 16 vCPUs (AMD EPYC).", "r²SCAN+rVV10 relaxation in a fixed cell, 2 runs (9 k-points, cell with vacuum): 14 s (24 atoms, 4 steps) and 23 s (40 atoms, 2 steps) on 16 vCPUs (AMD EPYC).", "r²SCAN+rVV10 single point, 3 runs: from 22 s (24 atoms, 4 k-points, cell with vacuum) to 93 s (24 atoms, 12 k-points, cell with vacuum) on 4 vCPUs, summing to 2.5 min.", "r²SCAN+rVV10 single point (40 atoms, 12 k-points, cell with vacuum): 16 s on 16 vCPUs (AMD EPYC).", "r²SCAN+rVV10 single point with band energies (40 atoms, 12 k-points, bands at 16 k-points, cell with vacuum): 31 s on 16 vCPUs (AMD EPYC).", "r²SCAN+rVV10 single point with band energies, 2 runs (8 atoms, bands at 1 k-point): 20 s (45 k-points) and 25 s (4×4×4 k-mesh) on 4 vCPUs (Intel Xeon).", "HSE06 single point (8 atoms, 4×4×4 k-mesh): 16 s on 16 vCPUs (AMD EPYC).", "HSE06 single point (24 atoms, 4 k-points, cell with vacuum): 27 s on 16 vCPUs (AMD EPYC).", "Together these used 2.3 vCPU-hours."]}}